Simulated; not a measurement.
{"formula": "PbCdCoO4", "space_group": "Imma", "property": "magnetic ordering temperature, exchange couplings and magnons", "method": {"name": "r²SCAN+U (U = 2.3 eV on Co) fit to collinear orders' energies, with a classical Monte Carlo", "program": "The DFT code and UppASD 6.0.2", "known_error": "On oxides and fluorides with a U it was mostly too low, and came within a quarter of the measured ordering temperature for 7 of 9 in our first test but only 1 of 11 in a second, where it gave 0.1 to 2 times the measured one, and it was far too high for a ferromagnetic iodide."}, "notes": ["The couplings are from the energies of collinear orders, with the relaxed crystal held. 15 runs were made, in cells of up to 28 atoms. The k-meshes have 63 to 125 points.", "The magnons are from linear spin-wave theory without anisotropy.", "The Curie–Weiss temperature is much rougher than an ordering temperature, and can have the wrong sign where couplings compete.", "A coupling's neighbours are the number of such pairs that an atom of its first site has, on average.", "With the same couplings, quantum spins S would have mean-field and Curie–Weiss temperatures (S + 1)/S times as large as these classical ones.", "With a U the couplings and magnons may still be too strong. Classical spins order too low, which can hide that in the temperature.", "The values leave out spin–orbit coupling.", "The remaining notes are on the crystal's structure and ground state.", "In our tests on oxides, the gap in r²SCAN with a U missed measured ones by 0.5 eV on average, and was about as often too wide as too narrow.", "r²SCAN+U can choose the wrong magnetic order, or give one to a crystal that really has none."], "caution": "Some of these results are doubtful; see the notes after them.", "values": {"neel_temperature_K": 9.8, "mean_field_temperature_K": 17, "curie_weiss_temperature_K": -38, "model_keeps_the_order": true, "magnon_bandwidth_meV": 4.2, "fastest_magnon_speed_km_per_s": 2.4, "slowest_magnon_speed_km_per_s": 0.83, "mean_spins_with_what_they_induce_μB": {"Co": 3.0}, "chief_couplings": [{"pair": "Co–Co", "distance_Å": 3.14, "neighbours": 2, "spins": "opposed", "J_meV": -1.32}, {"pair": "Co–Co", "distance_Å": 5.62, "neighbours": 4, "spins": "parallel", "J_meV": -0.11}, {"pair": "Co–Co", "distance_Å": 6.29, "neighbours": 2, "spins": "parallel", "J_meV": -0.76}, {"pair": "Co–Co", "distance_Å": 6.44, "neighbours": 4, "spins": "opposed", "J_meV": -0.73}, {"pair": "Co–Co", "distance_Å": 6.44, "neighbours": 4, "spins": "opposed", "J_meV": -0.33}, {"pair": "Co–Co", "distance_Å": 6.62, "neighbours": 2, "spins": "parallel", "J_meV": -0.4}, {"pair": "Co–Co", "distance_Å": 7.33, "neighbours": 4, "spins": "opposed", "J_meV": -0.04}]}, "structure": {"cell": {"a": 6.287, "b": 6.616, "c": 9.096}, "sites": [["Pb", "4a", 0, 0, 0], ["Cd", "4e", 0, 0.25, 0.6411], ["Co", "4c", 0.25, 0.25, 0.25], ["O", "8h", 0, 0.0341, 0.2347], ["O", "8i", 0.2322, 0.25, 0.0129]], "relaxed_in": "r²SCAN+U (U = 2.3 eV on Co)", "starting_structure": "a calculated one from the Alexandria database"}, "ground_state": {"method": "r²SCAN+U", "program": "dft", "energy_above_hull_meV_per_atom": 46, "magnetic_order": "antiferromagnetic"}, "notes_on_the_results": {"notes": ["They are fitted to E = −Σ J e·e over pairs of unit vectors, so a positive J favours parallel spins. There are 7 couplings, out to 7.3 Å, which take in those of longer bonds. The fit misses the energies by 0.03 meV per spin, where those energies span 7.1 meV per spin.", "All of one atom's couplings add up to: Co +4.28 meV. In such a sum each counts as positive where it favours this order. In the model, parallel spins lie 7.1 meV per spin above this order, with the structure held.", "In the model this order is stable against every small turn, so no spiral, canting or other order lies lower.", "Couplings that oppose this order cancel 39% of those that favour it. The Monte Carlo's figure is sensitive to errors in that share.", "The remaining notes are on the crystal's structure and ground state.", "The ground state's band edges weren't searched for again with spin–orbit coupling, so its gap with that may be too wide."]}, "run_times": {"this_property": ["r²SCAN+U single point, 14 runs (spin-polarised): from 10 s (28 atoms, 72 k-points) to 98 s (28 atoms, 64 k-points) on 16 vCPUs, summing to 7.2 min.", "r²SCAN+U single point (14 atoms, 5×5×5 k-mesh, spin-polarised): 19 s on 4 vCPUs (Intel Xeon).", "UppASD, classical Heisenberg Monte Carlo temperature scan with the model's ground state and spin waves (4 spins and 44 couplings per cell, supercells of some thousands of spins): 15 s on 16 vCPUs (Intel Xeon).", "Together these used 2.0 vCPU-hours."]}}